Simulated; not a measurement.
{"formula": "La3CoAg2", "space_group": "Cmmm", "property": "orbital make-up of the electronic states", "method": {"name": "r²SCAN, with Löwdin's projections of the states", "program": "our DFT code", "known_error": "In our tests on 61 crystals, our DFT code and VASP agreed within 0.05 eV on a centre and 1 point on a share nine times in ten, but another choice of orbitals often changes a share by 10 to 60% of itself, and typically moves a centre by 0.1 eV, or by 0.3 for an early metal's d and 0.7 for a metal's p."}, "notes": ["Our DFT code projects the states on free atoms' orbitals, made orthogonal by Löwdin's method, and our own script averages over energy, so counts and shares are approximate.", "A shell's centre is the mean energy of the middle 80% of its filled states, over all its element's atoms, and its marks are the means around their 10% and 90% points. Its count includes its share of the bonds, so a formally empty shell has one too.", "Energies are from the Fermi level, and states are counted down to −12 eV, or −17 for La 5d. A shell may have gaps between its marks, so its centre is a mean and needn't be a level. Weight in a distant band can pull a mark far out, and the centre too.", "Densities of states are of both spins, and are converged to about 5%, except beside narrow peaks and in dips. Those at the Fermi level are averaged over about 0.1 eV, so beside a steep edge they take in its tail.", "The rest of the states lies in shells that aren't named, such as most elements' outer s, or in no orbital, as between the atoms. Most metals' empty p shells aren't projected on, so their neighbours' counts and shares take in part of that weight.", "The d shell of La is wide enough to take in part of the neighbours' states, so its weight in the filled states and at the Fermi level can be too high.", "The f shell of La is empty in the free atom, so its count is mixed in from other states, and its weight in the filled states and at the Fermi level depends much on the projection.", "The remaining notes are on the crystal's structure and ground state.", "r²SCAN puts the magnetic metals Cr, Fe and Co too low in energy beside many of their compounds, so one that has been made can seem unstable, most of all where that element is among its competing phases."], "values": {"filled_shells": {"La 5d": {"electrons_per_atom": 2.3, "centre_eV": -1.6, "lower_mark_eV": -3.9, "upper_mark_eV": -0.2}, "La 4f": {"electrons_per_atom": 0.2, "centre_eV": -1.26, "lower_mark_eV": -3.5, "upper_mark_eV": -0.2}, "Co 3d": {"electrons_per_atom": 8.0, "centre_eV": -1.62, "lower_mark_eV": -2.2, "upper_mark_eV": -0.9}, "Ag 4d": {"electrons_per_atom": 9.8, "centre_eV": -5.01, "lower_mark_eV": -5.5, "upper_mark_eV": -4.5}}, "states_at_the_fermi_level_per_eV_per_atom": 0.72, "mean_states_per_eV_per_atom_in_ranges_from_the_fermi_level": {"−1.5 to 0 eV": 0.87, "−0.3 to 0 eV": 0.83, "0 to 0.3 eV": 0.71, "0 to 1.5 eV": 1.0}, "shares_at_the_fermi_level_percent": {"La 5d": 65, "Co 3d": 8, "La 4f": 7, "Ag 4d": 2, "the rest": 19}, "states_at_the_fermi_level_per_eV_per_atom_of_its_element": {"La 5d": 0.94, "La 4f": 0.094, "Co 3d": 0.35, "Ag 4d": 0.034}}, "structure": {"cell": {"a": 5.164, "b": 16.027, "c": 3.864}, "sites": [["La", "2a", 0, 0, 0], ["La", "4j", 0, 0.3648, 0.5], ["Co", "2b", 0.5, 0, 0], ["Ag", "4i", 0, 0.2047, 0]], "relaxed_in": "r²SCAN", "starting_structure": "a calculated one from the Alexandria database"}, "ground_state": {"method": "r²SCAN", "program": "our DFT code", "energy_above_hull_meV_per_atom": 66, "magnetic_order": "none"}, "notes_on_the_results": {"notes": ["Within 1.5 eV of the Fermi level the density of states, per eV and atom and averaged over about 0.1 eV, is highest (2.16) at the lower end of that range. Within 1.5 eV of the Fermi level it is lowest (0.49) at −0.95 eV."]}, "run_times": {"this_property": ["Our DFT code, r²SCAN single point with density of states (6 atoms, 441 k-points, 3,332-point k-mesh for the density of states): 28 s on 16 vCPUs (AMD EPYC)."]}}